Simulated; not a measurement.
{"material": "SnS on ZrNCl", "family": "stacked monolayers of unlike semiconductors", "design": {"first": "ZrNCl", "second": "SnS"}, "what": "The band offsets of one monolayer on another. The barrier for an electron is the second sheet's conduction edge less the first's, and for a hole the first's valence edge less the second's. Where a sheet's two faces are of different elements, the one named last faces the other sheet. A polar sheet's free structure may be given either way up. No sheet's stability was tested. Structures are Cartesian, in Å.", "method": "Each free sheet is relaxed in r²SCAN+rVV10 within its structure type, after a rough relaxation in PBEsol. Its band edges against the vacuum are HSE06's, with r²SCAN's shift by spin–orbit coupling. A slightly strained common cell, relaxed in r²SCAN+rVV10, adds the dipole that joining makes. It stands for a twisted or incommensurate stack, on which the spacing and binding depend. The sheets' mixing of states and screening of each other are left out, as are excitons, and an alloy is one ordered cell. All is in VASP, without spin polarisation.", "check_against_measurements": {"summary": "No barrier for electrons was scored against a measurement in this family. Five between dichalcogenides of Mo, W or Pt were missed by 0.07 eV on average (Baranowski 2017, Li 2021, Catanzaro 2023, Zhao 2024, Zhang 2025). The one that was found for another sheet, from MoS₂ into BN, is converted from two measurements for holes that disagree (Xing 2020, Huberich 2026), and the calculation is 1.3 eV under their mean. The barrier for holes failed its check, mostly through doubtful measurements that it missed by up to 2.8 eV, as from WSe₂ into SnS₂ (Zribi 2019). It was 0.4 to 0.5 eV too small into BN from three dichalcogenides (Ulstrup 2019, Sushko 2020, Magorrian 2022), and 0.4 too large from MoSe₂ into PbI₂ (Xiao 2020). From WS₂ into GaS it is 0.97 eV, against 0.58 for stoichiometric GaS and 0.92 for a sulphur-poor film (Lu 2021). The least change below is a guess from those misses. No binding energy was checked.", "properties": {"barrier for electrons": {"bar": "unchecked", "least_change_taken_as_resolved": "0.6 eV"}}, "failed": {"barrier for holes": "an error in a change of 1.12 eV, against a bar of 0.35 and 1.07 for predicting no change, mostly through three doubtful measurements among nine"}}, "caution": "Some of these results are doubtful; see the notes after them.", "first": {"name": "ZrNCl", "formula": "ZrNCl", "structure_type": "like β-ZrNCl", "edges_against_the_facing_vacuum_eV": {"r2SCAN": {"valence": -6.923, "conduction": -4.716}, "HSE06": {"valence": -7.365, "conduction": -4.481}, "HSE06_with_spin_orbit_shift": {"valence": -7.365, "conduction": -4.483}}, "edges_in_this_cell's_zone": ["Γ", "K"], "gap_eV": 2.881, "least_direct_gap_eV": 3.187, "vacuum_rise_from_far_to_facing_side_eV": -0.0, "before_relaxing": {"symbols": ["Cl", "Zr", "N", "N", "Zr", "Cl"], "cell": [[3.62, 0.0, 0.0], [-1.81, 3.135012, 0.0], [0.0, 0.0, 20.143708]], "positions": [[1.81, 1.045004, 7.0], [0.0, 0.0, 8.771854], [-0.0, 2.090008, 9.221854], [0.0, 0.0, 10.921854], [-0.0, 2.090008, 11.371854], [1.81, 1.045004, 13.143708]]}, "relaxed": {"symbols": ["Cl", "Zr", "N", "N", "Zr", "Cl"], "cell": [[3.605669, 0.0, 0.0], [-1.802835, 3.122601, 0.0], [0.0, 0.0, 20.232315]], "positions": [[1.802835, 1.040867, 7.0], [0.0, -0.0, 8.803427], [0.0, 2.081734, 9.259078], [0.0, -0.0, 10.973237], [0.0, 2.081734, 11.428889], [1.802835, 1.040867, 13.232315]]}}, "second": {"name": "SnS", "formula": "SnS", "structure_type": "puckered, like black phosphorus", "edges_against_the_facing_vacuum_eV": {"r2SCAN": {"valence": -4.925, "conduction": -3.03}, "HSE06": {"valence": -5.128, "conduction": -2.912}, "HSE06_with_spin_orbit_shift": {"valence": -5.123, "conduction": -2.997}}, "edges_in_this_cell's_zone": ["0.56 Å⁻¹ from Γ", "0.66 Å⁻¹ from Γ"], "gap_eV": 2.126, "least_direct_gap_eV": 2.324, "vacuum_rise_from_far_to_facing_side_eV": -0.0, "before_relaxing": {"symbols": ["Sn", "S", "Sn", "S"], "cell": [[4.026, 0.0, 0.0], [0.0, 4.4408, 0.0], [0.0, 0.0, 16.5864]], "positions": [[0.0, 0.177632, 9.5864], [2.013, 2.042768, 9.5864], [2.013, 2.398032, 7.0], [0.0, -0.177632, 7.0]]}, "relaxed": {"symbols": ["Sn", "S", "Sn", "S"], "cell": [[3.966142, 0.0, 0.0], [0.0, 4.347258, 0.0], [0.0, 0.0, 16.953471]], "positions": [[0.0, 0.215361, 9.953471], [1.983071, 1.958268, 9.53263], [1.983071, 2.38899, 7.0], [0.0, 4.131897, 7.420841]]}}, "alignment": "type II, with electrons in ZrNCl and holes in SnS, 0.54 eV apart", "barriers_from_first_into_second_eV": {"electron": 1.582, "hole": -2.338}, "stack": {"principal_strains": [[0.0114, -0.0009], [0.0009, -0.011]], "spacing_A": 3.441, "rigid_binding_meV_per_A2": 13.44, "rise_of_second_sheet_by_the_dipole_eV": 0.096, "before_relaxing": {"symbols": ["Cl", "Zr", "N", "N", "Zr", "Cl", "Cl", "Zr", "N", "N", "Zr", "Cl", "Cl", "Zr", "N", "N", "Zr", "Cl", "Cl", "Zr", "N", "N", "Zr", "Cl", "Cl", "Zr", "N", "N", "Zr", "Cl", "Cl", "Zr", "N", "N", "Zr", "Cl", "Cl", "Zr", "N", "N", "Zr", "Cl", "Cl", "Zr", "N", "N", "Zr", "Cl", "Cl", "Zr", "N", "N", "Zr", "Cl", "Cl", "Zr", "N", "N", "Zr", "Cl", "Cl", "Zr", "N", "N", "Zr", "Cl", "Cl", "Zr", "N", "N", "Zr", "Cl", "Sn", "S", "Sn", "S", "Sn", "S", "Sn", "S", "Sn", "S", "Sn", "S", "Sn", "S", "Sn", "S", "Sn", "S", "Sn", "S", "Sn", "S", "Sn", "S", "Sn", "S", "Sn", "S", "Sn", "S", "Sn", "S"], "cell": [[9.548059, 0.0, 0.0], [2.849032, 14.299419, 0.0], [0.0, 0.0, 27.001786]], "positions": [[7.59953, 11.518976, 7.0], [8.976985, 13.1078, 8.803427], [9.642181, 11.12177, 9.259078], [8.976985, 13.1078, 10.973237], [9.642181, 11.12177, 11.428889], [7.59953, 11.518976, 13.232315], [4.179424, 10.327358, 7.0], [5.556879, 11.916182, 8.803427], [6.222076, 9.930152, 9.259078], [5.556879, 11.916182, 10.973237], [6.222076, 9.930152, 11.428889], [4.179424, 10.327358, 13.232315], [6.887272, 7.944121, 7.0], [8.264727, 9.532946, 8.803427], [8.929923, 7.546915, 9.259078], [8.264727, 9.532946, 10.973237], [8.929923, 7.546915, 11.428889], [6.887272, 7.944121, 13.232315], [10.307377, 9.135739, 7.0], [2.136774, 10.724564, 8.803427], [2.80197, 8.738533, 9.259078], [2.136774, 10.724564, 10.973237], [2.80197, 8.738533, 11.428889], [10.307377, 9.135739, 13.232315], [3.467166, 6.752503, 7.0], [4.844621, 8.341328, 8.803427], [5.509818, 6.355297, 9.259078], [4.844621, 8.341328, 10.973237], [5.509818, 6.355297, 11.428889], [3.467166, 6.752503, 13.232315], [6.175014, 4.369267, 7.0], [7.552469, 5.958091, 8.803427], [8.217665, 3.972061, 9.259078], [7.552469, 5.958091, 10.973237], [8.217665, 3.972061, 11.428889], [6.175014, 4.369267, 13.232315], [9.595119, 5.560885, 7.0], [1.424516, 7.149709, 8.803427], [2.089712, 5.163679, 9.259078], [1.424516, 7.149709, 10.973237], [2.089712, 5.163679, 11.428889], [9.595119, 5.560885, 13.232315], [2.754908, 3.177648, 7.0], [4.132363, 4.766473, 8.803427], [4.79756, 2.780442, 9.259078], [4.132363, 4.766473, 10.973237], [4.79756, 2.780442, 11.428889], [2.754908, 3.177648, 13.232315], [5.462756, 0.794412, 7.0], [6.840211, 2.383236, 8.803427], [7.505407, 0.397206, 9.259078], [6.840211, 2.383236, 10.973237], [7.505407, 0.397206, 11.428889], [5.462756, 0.794412, 13.232315], [8.882861, 1.98603, 7.0], [0.712258, 3.574855, 8.803427], [1.377454, 1.588824, 9.259078], [0.712258, 3.574855, 10.973237], [1.377454, 1.588824, 11.428889], [8.882861, 1.98603, 13.232315], [4.891682, 13.902212, 7.0], [3.420105, 1.191618, 8.803427], [6.934333, 13.505006, 9.259078], [3.420105, 1.191618, 10.973237], [6.934333, 13.505006, 11.428889], [4.891682, 13.902212, 13.232315], [11.019635, 12.710594, 7.0], [0.0, 0.0, 8.803427], [3.514228, 12.313388, 9.259078], [0.0, 0.0, 10.973237], [3.514228, 12.313388, 11.428889], [11.019635, 12.710594, 13.232315], [5.028808, 10.983112, 17.048315], [7.444473, 9.912302, 17.469156], [7.834512, 10.089399, 20.001786], [8.57542, 12.593443, 19.580945], [8.965459, 12.77054, 17.048315], [11.381123, 11.699729, 17.469156], [11.771163, 11.876826, 20.001786], [12.512071, 14.38087, 19.580945], [2.766914, 5.62083, 17.048315], [5.182578, 4.55002, 17.469156], [5.572618, 4.727117, 20.001786], [6.313525, 7.231161, 19.580945], [6.703565, 7.408258, 17.048315], [9.119229, 6.337447, 17.469156], [9.509269, 6.514544, 20.001786], [10.250176, 9.018588, 19.580945], [10.640216, 9.195685, 17.048315], [3.507822, 8.124875, 17.469156], [3.897861, 8.301971, 20.001786], [4.638769, 10.806016, 19.580945], [0.50502, 0.258548, 17.048315], [5.769716, 13.487157, 17.469156], [6.159755, 13.664253, 20.001786], [4.051631, 1.868879, 19.580945], [4.441671, 2.045976, 17.048315], [6.857335, 0.975165, 17.469156], [7.247374, 1.152262, 20.001786], [7.988282, 3.656306, 19.580945], [8.378322, 3.833403, 17.048315], [1.245927, 2.762593, 17.469156], [1.635967, 2.939689, 20.001786], [2.376874, 5.443734, 19.580945]]}, "relaxed": {"symbols": ["Cl", "Zr", "N", "N", "Zr", "Cl", "Cl", "Zr", "N", "N", "Zr", "Cl", "Cl", "Zr", "N", "N", "Zr", "Cl", "Cl", "Zr", "N", "N", "Zr", "Cl", "Cl", "Zr", "N", "N", "Zr", "Cl", "Cl", "Zr", "N", "N", "Zr", "Cl", "Cl", "Zr", "N", "N", "Zr", "Cl", "Cl", "Zr", "N", "N", "Zr", "Cl", "Cl", "Zr", "N", "N", "Zr", "Cl", "Cl", "Zr", "N", "N", "Zr", "Cl", "Cl", "Zr", "N", "N", "Zr", "Cl", "Cl", "Zr", "N", "N", "Zr", "Cl", "Sn", "S", "Sn", "S", "Sn", "S", "Sn", "S", "Sn", "S", "Sn", "S", "Sn", "S", "Sn", "S", "Sn", "S", "Sn", "S", "Sn", "S", "Sn", "S", "Sn", "S", "Sn", "S", "Sn", "S", "Sn", "S"], "cell": [[9.548059, 0.0, 0.0], [2.849032, 14.299419, 0.0], [0.0, 0.0, 26.602669]], "positions": [[7.594936, 11.519507, 7.0], [8.977311, 13.109309, 8.79687], [9.634518, 11.122562, 9.244463], [8.984551, 13.109564, 10.959514], [9.642248, 11.12261, 11.403554], [7.593509, 11.510221, 13.207549], [4.172285, 10.326834, 7.001083], [5.555177, 11.917912, 8.795915], [6.21372, 9.930681, 9.243064], [5.562505, 11.920754, 10.956794], [6.222574, 9.93217, 11.399619], [4.170971, 10.318039, 13.187556], [6.882767, 7.943014, 7.000431], [8.264691, 9.534794, 8.793566], [8.923648, 7.544546, 9.244516], [8.272066, 9.536244, 10.95022], [8.931849, 7.547949, 11.399147], [6.898307, 7.957663, 13.185349], [10.301693, 9.135435, 7.00073], [2.135656, 10.727316, 8.796522], [2.793709, 8.738471, 9.243991], [2.142513, 10.730223, 10.953555], [2.802535, 8.740181, 11.398391], [10.30817, 9.137208, 13.176161], [3.460006, 6.750692, 7.001606], [4.844246, 8.340016, 8.794153], [5.503131, 6.351225, 9.24557], [4.853424, 8.340896, 10.951454], [5.510557, 6.355324, 11.404267], [3.478808, 6.764457, 13.20534], [6.170615, 4.367875, 7.000584], [7.552563, 5.955456, 8.796372], [8.210366, 3.969467, 9.248914], [7.560894, 5.957042, 10.958352], [8.217217, 3.971893, 11.412415], [6.174685, 4.373288, 13.215728], [9.589349, 5.559967, 7.001066], [1.425151, 7.147911, 8.796954], [2.081282, 5.160452, 9.247685], [1.434009, 7.147273, 10.95614], [2.088984, 5.162784, 11.410391], [9.601464, 5.564091, 13.216457], [2.747953, 3.175834, 7.002036], [4.130141, 4.764746, 8.797573], [4.790522, 2.779088, 9.249544], [4.138072, 4.768449, 10.959327], [4.798267, 2.782364, 11.411031], [2.757338, 3.18301, 13.212807], [5.45821, 0.794297, 7.001445], [6.840514, 2.383262, 8.798735], [7.498928, 0.396355, 9.249381], [6.847862, 2.384682, 10.96167], [7.507057, 0.396382, 11.410524], [5.474536, 0.789188, 13.210213], [8.877105, 1.985735, 7.001796], [10.258852, 3.574562, 8.799945], [1.36991, 1.588329, 9.249778], [10.266114, 3.576098, 10.961384], [1.377594, 1.589798, 11.410851], [8.890136, 1.984276, 13.211666], [4.884719, 13.901992, 7.002065], [3.419077, 1.191846, 8.799039], [6.927265, 13.504903, 9.247996], [3.427669, 1.194445, 10.961669], [6.935189, 13.505384, 11.409123], [4.905099, 13.900444, 13.212771], [11.013901, 12.711416, 7.000938], [-0.000338, 0.001547, 8.799688], [3.506286, 12.314949, 9.246449], [0.007904, 0.002197, 10.961447], [3.513985, 12.314583, 11.4061], [11.027033, 12.709108, 13.215963], [5.03372, 10.975856, 16.65339], [7.456634, 9.922871, 17.046636], [7.830712, 10.077015, 19.593095], [8.582253, 12.610813, 19.173581], [8.963624, 12.757977, 16.632724], [11.392018, 11.713257, 17.052013], [11.767653, 11.865308, 19.596436], [0.120087, 0.095872, 19.175054], [2.755329, 5.599622, 16.638083], [5.18602, 4.562494, 17.054048], [5.568224, 4.710257, 19.599346], [6.319665, 7.245982, 19.205311], [6.684553, 7.379434, 16.664756], [9.124732, 6.353218, 17.056743], [9.507319, 6.494499, 19.602669], [10.255778, 9.02894, 19.211836], [10.632604, 9.173953, 16.67461], [3.518274, 8.137119, 17.048958], [3.892464, 8.286616, 19.595997], [4.642482, 10.820045, 19.190876], [0.493884, 0.238482, 16.633001], [5.778465, 13.508613, 17.056889], [6.159887, 13.650444, 19.600371], [4.054948, 1.880618, 19.177735], [4.431903, 2.030406, 16.635308], [6.864065, 0.993482, 17.04764], [7.243131, 1.139512, 19.593113], [7.989896, 3.669764, 19.173666], [8.374079, 3.821819, 16.630945], [1.250083, 2.777234, 17.046522], [1.632876, 2.925879, 19.593025], [2.38351, 5.460934, 19.181152]]}}, "notes_on_the_results": {"warnings": ["Whatever its alignment is said to be, the junction has next to no gap, by HSE06's or r²SCAN's edges or at the k-points of the strained stack. Electrons can then cross between the sheets, which the stack's coarse k-mesh counts badly, so the dipole, the barriers and the type of alignment are unreliable."]}, "run_times": ["r²SCAN+rVV10 relaxation of a free sheet in VASP, on 9×9 k-points (6 atoms): 599 s on 16 vCPUs (AMD EPYC).", "r²SCAN and HSE06 bands of a free sheet in VASP, on 18×18 k-points (6 atoms): 616 s on 16 vCPUs (AMD EPYC).", "r²SCAN bands of a free sheet with spin–orbit coupling in VASP, on 36×36 k-points, 2 runs (4 to 6 atoms): 454 to 2,094 s each on 16 vCPUs (AMD EPYC).", "r²SCAN+rVV10 relaxation of a free sheet in VASP, on 8×8 k-points (4 atoms): 1,563 s on 16 vCPUs (AMD EPYC).", "r²SCAN and HSE06 bands of a free sheet in VASP, on 12×12 k-points (4 atoms): 526 s on 16 vCPUs (AMD EPYC).", "r²SCAN+rVV10 search for the stack's spacing in VASP, on 3×2 k-points (104 atoms): 3,149 s on 60 vCPUs (AMD EPYC).", "r²SCAN+rVV10 relaxation of the stack in VASP, on 3×2 k-points (104 atoms): 2,875 s on 60 vCPUs (AMD EPYC).", "r²SCAN+rVV10 energy and dipole of the stack in VASP, on 3×2 k-points (104 atoms): 1,124 s on 60 vCPUs (AMD EPYC).", "r²SCAN+rVV10 energy and dipole of the stack's lower sheet in VASP, on 3×2 k-points (72 atoms): 1,010 s on 60 vCPUs (AMD EPYC).", "r²SCAN+rVV10 energy and dipole of the stack's upper sheet in VASP, on 3×2 k-points (32 atoms): 600 s on 60 vCPUs (AMD EPYC)."]}